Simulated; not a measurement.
{"formula": "Hf2CrPd", "space_group": "P4/mmm", "property": "magnetic moments under pressure", "method": {"name": "r²SCAN, from cells of slightly less and more volume with the shape and atoms relaxed, at 0 K", "program": "dft", "known_error": "In our tests of r²SCAN on three strongly magnetic metals, the net moment's fall with pressure was within 12% of the measured one in two of them, but three times too small in YFe₂, and in 29 crystals whose d ln m/d ln V was 1 or more, another meta-GGA found no magnetic order in half, and typically differed by a factor of two in the rest."}, "notes": ["The values leave out spin–orbit coupling.", "The remaining notes are on the crystal's structure and ground state.", "r²SCAN puts the magnetic metals Cr, Fe and Co too low in energy beside many of their compounds, so one that has been made can seem unstable, most of all where that element is among its competing phases.", "r²SCAN can give a metal moments that are too large, or that the real one lacks, and can choose the wrong order."], "structure": {"cell": {"a": 3.216, "c": 6.716}, "sites": [["Hf", "2g", 0, 0, 0.2394], ["Cr", "1c", 0.5, 0.5, 0], ["Pd", "1d", 0.5, 0.5, 0.5]], "relaxed_in": "r²SCAN", "starting_structure": "a calculated one from the Alexandria database"}, "values": {"log_moment_slope_with_log_volume": 6.02, "hydrostatic_bulk_modulus_GPa": 126}, "ground_state": {"method": "r²SCAN", "program": "dft", "energy_above_hull_meV_per_atom": 97, "magnetic_order": "ferromagnetic"}, "notes_on_the_results": {"notes": ["With 2% less and more volume (steps of 0.02 in ln V), and the shape and atoms relaxed, in the same magnetic order, the pressure changes by +2.58 and −2.44 GPa, which is a bulk modulus of 126 GPa. Each 1% of volume changes a by 0.14% and c by 0.71%.", "The integral of the spin density's size, which is 0.63 μB per atom, changes by −12.65% when squeezed and by +11.45% when stretched, so d ln m/d ln V is 6.02. The net moment changes by −0.114 and +0.095 μB per formula unit."]}, "run_times": {"this_property": ["r²SCAN relaxation in a fixed cell, 7 runs (4 atoms, 3,072 k-points, spin-polarised): from 13 s (1 step) to 27 s (3 steps) on 16 vCPUs (AMD EPYC), summing to 2.2 min."]}}